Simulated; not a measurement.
{"material": "MoSi₂N₄ on GaS", "family": "stacked monolayers of unlike semiconductors", "design": {"first": "GaS", "second": "MoSi2N4"}, "what": "The band offsets of one monolayer on another. The barrier for an electron is the second sheet's conduction edge less the first's, and for a hole the first's valence edge less the second's. Where a sheet's two faces are of different elements, the one named last faces the other sheet. A polar sheet's free structure may be given either way up. No sheet's stability was tested. Structures are Cartesian, in Å.", "method": "Each free sheet is relaxed in r²SCAN+rVV10 within its structure type, after a rough relaxation in PBEsol. Its band edges against the vacuum are HSE06's, with r²SCAN's shift by spin–orbit coupling. A slightly strained common cell, relaxed in r²SCAN+rVV10, adds the dipole that joining makes. It stands for a twisted or incommensurate stack, on which the spacing and binding depend. The sheets' mixing of states and screening of each other are left out, as are excitons, and an alloy is one ordered cell. All is in VASP, without spin polarisation.", "check_against_measurements": {"summary": "No barrier for electrons was scored against a measurement in this family. Five between dichalcogenides of Mo, W or Pt were missed by 0.07 eV on average (Baranowski 2017, Li 2021, Catanzaro 2023, Zhao 2024, Zhang 2025). The one that was found for another sheet, from MoS₂ into BN, is converted from two measurements for holes that disagree (Xing 2020, Huberich 2026), and the calculation is 1.3 eV under their mean. The barrier for holes failed its check, mostly through doubtful measurements that it missed by up to 2.8 eV, as from WSe₂ into SnS₂ (Zribi 2019). It was 0.4 to 0.5 eV too small into BN from three dichalcogenides (Ulstrup 2019, Sushko 2020, Magorrian 2022), and 0.4 too large from MoSe₂ into PbI₂ (Xiao 2020). From WS₂ into GaS it is 0.97 eV, against 0.58 for stoichiometric GaS and 0.92 for a sulphur-poor film (Lu 2021). The least change below is a guess from those misses. No binding energy was checked.", "properties": {"barrier for electrons": {"bar": "unchecked", "least_change_taken_as_resolved": "0.6 eV"}}, "failed": {"barrier for holes": "an error in a change of 1.12 eV, against a bar of 0.35 and 1.07 for predicting no change, mostly through three doubtful measurements among nine"}}, "caution": "Some of these results are doubtful; see the notes after them.", "first": {"name": "GaS", "formula": "GaS", "structure_type": "like GaSe, with pairs of bonded cations", "edges_against_the_facing_vacuum_eV": {"r2SCAN": {"valence": -6.477, "conduction": -3.628}, "HSE06": {"valence": -6.811, "conduction": -3.51}, "HSE06_with_spin_orbit_shift": {"valence": -6.807, "conduction": -3.509}}, "edges_in_this_cell's_zone": ["0.34 Å⁻¹ from Γ", "M"], "gap_eV": 3.297, "least_direct_gap_eV": 3.82, "vacuum_rise_from_far_to_facing_side_eV": 0.0, "before_relaxing": {"symbols": ["S", "Ga", "Ga", "S"], "cell": [[3.4958, 0.0, 0.0], [-1.7479, 3.027452, 0.0], [0.0, 0.0, 18.517846]], "positions": [[0.0, 2.018301, 7.0], [0.0, 0.0, 8.038923], [0.0, 0.0, 10.478923], [0.0, 2.018301, 11.517846]]}, "relaxed": {"symbols": ["S", "Ga", "Ga", "S"], "cell": [[3.574396, 0.0, 0.0], [-1.787198, 3.095518, 0.0], [0.0, 0.0, 18.595889]], "positions": [[-0.0, 2.063679, 7.0], [-0.0, 0.0, 8.078039], [-0.0, 0.0, 10.51785], [-0.0, 2.063679, 11.595889]]}}, "second": {"name": "MoSi2N4", "formula": "MoSi2N4", "structure_type": "seven planes, like MoSi₂N₄", "edges_against_the_facing_vacuum_eV": {"r2SCAN": {"valence": -5.444, "conduction": -3.516}, "HSE06": {"valence": -5.892, "conduction": -3.493}, "HSE06_with_spin_orbit_shift": {"valence": -5.893, "conduction": -3.497}}, "edges_in_this_cell's_zone": ["Γ", "K"], "gap_eV": 2.396, "least_direct_gap_eV": 2.538, "vacuum_rise_from_far_to_facing_side_eV": -0.0, "before_relaxing": {"symbols": ["N", "Si", "N", "Mo", "N", "Si", "N"], "cell": [[2.9484, 0.0, 0.0], [-1.4742, 2.553389, 0.0], [0.0, 0.0, 21.283563]], "positions": [[1.4742, 0.85113, 7.0], [0.0, 1.70226, 7.643982], [0.0, 1.70226, 9.463982], [0.0, 0.0, 10.641782], [0.0, 1.70226, 11.819581], [0.0, 1.70226, 13.639581], [1.4742, 0.85113, 14.283563]]}, "relaxed": {"symbols": ["N", "Si", "N", "Mo", "N", "Si", "N"], "cell": [[2.891217, 0.0, 0.0], [-1.445609, 2.503867, 0.0], [0.0, 0.0, 20.957404]], "positions": [[1.445609, 0.834622, 7.0], [0.0, 1.669245, 7.495911], [0.0, 1.669245, 9.231317], [0.0, -0.0, 10.478702], [0.0, 1.669245, 11.726088], [0.0, 1.669245, 13.461494], [1.445609, 0.834622, 13.957404]]}}, "alignment": "type I, with both carriers lowest in MoSi₂N₄", "barriers_from_first_into_second_eV": {"electron": -0.059, "hole": -0.842}, "stack": {"principal_strains": [[0.03, 0.03], [-0.0275, -0.0275]], "spacing_A": 3.334, "rigid_binding_meV_per_A2": 16.48, "rise_of_second_sheet_by_the_dipole_eV": -0.071, "before_relaxing": {"symbols": ["S", "Ga", "Ga", "S", "S", "Ga", "Ga", "S", "S", "Ga", "Ga", "S", "S", "Ga", "Ga", "S", "S", "Ga", "Ga", "S", "S", "Ga", "Ga", "S", "S", "Ga", "Ga", "S", "N", "Si", "N", "Mo", "N", "Si", "N", "N", "Si", "N", "Mo", "N", "Si", "N", "N", "Si", "N", "Mo", "N", "Si", "N", "N", "Si", "N", "Mo", "N", "Si", "N", "N", "Si", "N", "Mo", "N", "Si", "N", "N", "Si", "N", "Mo", "N", "Si", "N", "N", "Si", "N", "Mo", "N", "Si", "N", "N", "Si", "N", "Mo", "N", "Si", "N", "N", "Si", "N", "Mo", "N", "Si", "N", "N", "Si", "N", "Mo", "N", "Si", "N", "N", "Si", "N", "Mo", "N", "Si", "N", "N", "Si", "N", "Mo", "N", "Si", "N"], "cell": [[9.74022, 0.0, 0.0], [-4.870111, 8.435278, 0.0], [0.0, 0.0, 28.748293]], "positions": [[4.17438, 0.80336, 7.0], [6.26157, 1.20504, 8.078039], [6.26157, 1.20504, 10.51785], [4.17438, 0.80336, 11.595889], [3.478649, 4.418479, 7.0], [5.565839, 4.820159, 8.078039], [5.565839, 4.820159, 10.51785], [3.478649, 4.418479, 11.595889], [0.695729, 2.008399, 7.0], [2.78292, 2.410079, 8.078039], [2.78292, 2.410079, 10.51785], [0.695729, 2.008399, 11.595889], [2.782919, 8.033598, 7.0], [0.0, 0.0, 8.078039], [0.0, 0.0, 10.51785], [2.782919, 8.033598, 11.595889], [-1e-06, 5.623519, 7.0], [2.087189, 6.025199, 8.078039], [2.087189, 6.025199, 10.51785], [-1e-06, 5.623519, 11.595889], [6.957299, 3.213439, 7.0], [-0.69573, 3.615119, 8.078039], [-0.69573, 3.615119, 10.51785], [6.957299, 3.213439, 11.595889], [-3.478651, 6.828558, 7.0], [-1.391461, 7.230238, 8.078039], [-1.391461, 7.230238, 10.51785], [-3.478651, 6.828558, 11.595889], [5.991794, 1.57588, 21.748293], [6.803479, 0.17, 21.252382], [6.803479, 0.17, 19.516976], [7.615165, 1.57588, 18.269591], [6.803479, 0.17, 17.022205], [6.803479, 0.17, 15.286799], [5.991794, 1.57588, 14.790889], [3.556739, 5.793519, 21.748293], [4.368424, 4.387639, 21.252382], [4.368424, 4.387639, 19.516976], [5.180109, 5.793519, 18.269591], [4.368424, 4.387639, 17.022205], [4.368424, 4.387639, 15.286799], [3.556739, 5.793519, 14.790889], [3.556739, 2.98176, 21.748293], [4.368424, 1.57588, 21.252382], [4.368424, 1.57588, 19.516976], [5.18011, 2.981759, 18.269591], [4.368424, 1.57588, 17.022205], [4.368424, 1.57588, 15.286799], [3.556739, 2.98176, 14.790889], [3.55674, 0.170001, 21.748293], [-0.501686, 7.199398, 21.252382], [-0.501686, 7.199398, 19.516976], [5.18011, 0.17, 18.269591], [-0.501686, 7.199398, 17.022205], [-0.501686, 7.199398, 15.286799], [3.55674, 0.170001, 14.790889], [1.121684, 7.199399, 21.748293], [1.933369, 5.793519, 21.252382], [1.933369, 5.793519, 19.516976], [2.745054, 7.199398, 18.269591], [1.933369, 5.793519, 17.022205], [1.933369, 5.793519, 15.286799], [1.121684, 7.199399, 14.790889], [1.121684, 4.38764, 21.748293], [1.933369, 2.981759, 21.252382], [1.933369, 2.981759, 19.516976], [2.745055, 4.387639, 18.269591], [1.933369, 2.981759, 17.022205], [1.933369, 2.981759, 15.286799], [1.121684, 4.38764, 14.790889], [1.121684, 1.57588, 21.748293], [1.93337, 0.17, 21.252382], [1.93337, 0.17, 19.516976], [2.745055, 1.57588, 18.269591], [1.93337, 0.17, 17.022205], [1.93337, 0.17, 15.286799], [1.121684, 1.57588, 14.790889], [-1.313371, 5.793519, 21.748293], [-0.501686, 4.387639, 21.252382], [-0.501686, 4.387639, 19.516976], [0.309999, 5.793519, 18.269591], [-0.501686, 4.387639, 17.022205], [-0.501686, 4.387639, 15.286799], [-1.313371, 5.793519, 14.790889], [-1.313371, 2.98176, 21.748293], [-0.501686, 1.57588, 21.252382], [-0.501686, 1.57588, 19.516976], [0.31, 2.981759, 18.269591], [-0.501686, 1.57588, 17.022205], [-0.501686, 1.57588, 15.286799], [-1.313371, 2.98176, 14.790889], [8.426849, 0.170001, 21.748293], [4.368424, 7.199398, 21.252382], [4.368424, 7.199398, 19.516976], [0.31, 0.17, 18.269591], [4.368424, 7.199398, 17.022205], [4.368424, 7.199398, 15.286799], [8.426849, 0.170001, 14.790889], [-3.748426, 7.199399, 21.748293], [-2.936741, 5.793519, 21.252382], [-2.936741, 5.793519, 19.516976], [-2.125056, 7.199398, 18.269591], [-2.936741, 5.793519, 17.022205], [-2.936741, 5.793519, 15.286799], [-3.748426, 7.199399, 14.790889], [5.991794, 4.38764, 21.748293], [6.803479, 2.981759, 21.252382], [6.803479, 2.981759, 19.516976], [-2.125055, 4.387639, 18.269591], [6.803479, 2.981759, 17.022205], [6.803479, 2.981759, 15.286799], [5.991794, 4.38764, 14.790889]]}, "relaxed": {"symbols": ["S", "Ga", "Ga", "S", "S", "Ga", "Ga", "S", "S", "Ga", "Ga", "S", "S", "Ga", "Ga", "S", "S", "Ga", "Ga", "S", "S", "Ga", "Ga", "S", "S", "Ga", "Ga", "S", "N", "Si", "N", "Mo", "N", "Si", "N", "N", "Si", "N", "Mo", "N", "Si", "N", "N", "Si", "N", "Mo", "N", "Si", "N", "N", "Si", "N", "Mo", "N", "Si", "N", "N", "Si", "N", "Mo", "N", "Si", "N", "N", "Si", "N", "Mo", "N", "Si", "N", "N", "Si", "N", "Mo", "N", "Si", "N", "N", "Si", "N", "Mo", "N", "Si", "N", "N", "Si", "N", "Mo", "N", "Si", "N", "N", "Si", "N", "Mo", "N", "Si", "N", "N", "Si", "N", "Mo", "N", "Si", "N", "N", "Si", "N", "Mo", "N", "Si", "N"], "cell": [[9.74022, 0.0, 0.0], [-4.870111, 8.435278, 0.0], [0.0, 0.0, 28.901081]], "positions": [[4.174568, 0.803326, 7.000987], [6.264254, 1.207923, 8.03021], [6.265638, 1.210295, 10.479785], [4.181866, 0.805661, 11.50721], [3.478855, 4.419334, 7.000373], [5.563365, 4.819833, 8.030217], [5.56106, 4.818502, 10.479829], [3.475355, 4.415555, 11.510943], [0.697032, 2.008973, 7.003064], [2.784483, 2.407998, 8.030446], [2.786523, 2.407419, 10.480037], [0.68952, 2.012049, 11.501072], [2.782856, 8.034508, 7.002297], [0.000193, 0.000174, 8.030984], [-0.001396, 0.00023, 10.475509], [2.782272, 8.02832, 11.5057], [0.000782, 5.624066, 7.00089], [2.087131, 6.024036, 8.031373], [2.086525, 6.022478, 10.477494], [0.002072, 5.624096, 11.50741], [6.958601, 3.213652, 7.0], [-0.696596, 3.617521, 8.031241], [-0.698461, 3.618823, 10.477319], [6.95665, 3.21759, 11.511408], [-3.478286, 6.82783, 7.003349], [-1.388614, 7.230892, 8.031146], [-1.385885, 7.230638, 10.477651], [-3.473481, 6.828671, 11.499356], [5.991587, 1.575363, 21.900957], [6.802919, 0.169576, 21.371108], [6.802612, 0.170158, 19.639962], [7.61428, 1.576173, 18.368316], [6.802569, 0.169917, 17.096186], [6.804225, 0.170278, 15.365689], [5.992106, 1.57525, 14.832422], [3.556464, 5.792793, 21.900801], [4.367924, 4.387046, 21.370968], [4.367982, 4.38693, 19.639755], [5.179531, 5.793053, 18.369688], [4.36763, 4.388063, 17.095387], [4.367232, 4.388271, 15.364553], [3.557096, 5.796859, 14.837126], [3.556501, 2.981143, 21.900803], [4.368005, 1.575404, 21.371089], [4.368699, 1.575962, 19.639944], [5.180086, 2.981866, 18.367271], [4.36855, 1.57568, 17.096448], [4.368782, 1.57414, 15.366011], [3.557158, 2.980184, 14.836253], [3.556644, 0.169521, 21.901023], [-0.502119, 7.19892, 21.371407], [-0.501663, 7.199022, 19.640505], [5.179839, 0.169909, 18.36865], [-0.501649, 7.19822, 17.098332], [-0.501937, 7.197661, 15.368833], [3.554463, 0.167199, 14.845715], [1.121526, 7.198873, 21.900901], [1.93283, 5.793003, 21.371305], [1.932676, 5.793209, 19.640221], [2.743914, 7.199462, 18.369516], [1.932743, 5.793751, 17.095996], [1.933319, 5.794073, 15.365623], [1.120935, 7.199847, 14.834448], [1.121341, 4.387101, 21.900856], [1.932843, 2.981295, 21.371462], [1.933091, 2.982088, 19.640573], [2.745, 4.388115, 18.368859], [1.933891, 2.982794, 17.098951], [1.934881, 2.981831, 15.36975], [1.12357, 4.386719, 14.834577], [1.121343, 1.575398, 21.901081], [1.932889, 0.16952, 21.371937], [1.933176, 0.169878, 19.641478], [2.745475, 1.576394, 18.370532], [1.933516, 0.16989, 17.104815], [1.933969, 0.169144, 15.378032], [1.124682, 1.574026, 14.850628], [-1.313637, 5.792996, 21.900789], [-0.502266, 4.387127, 21.37119], [-0.502441, 4.38745, 19.640019], [0.30987, 5.793118, 18.369012], [-0.501335, 4.387747, 17.096018], [-0.500697, 4.388356, 15.36557], [-1.31553, 5.793455, 14.837868], [-1.313771, 2.981297, 21.900872], [-0.502335, 1.575446, 21.371502], [-0.50287, 1.576338, 19.640681], [0.309947, 2.982265, 18.369712], [-0.501808, 1.576871, 17.100476], [-0.499451, 1.577369, 15.371845], [-1.310388, 2.981649, 14.835732], [8.426528, 0.169455, 21.900992], [4.367846, 7.19886, 21.371681], [4.367271, 7.198856, 19.641001], [0.309255, 0.170163, 18.371835], [4.366924, 7.19956, 17.101494], [4.367619, 7.200955, 15.37356], [8.429688, 0.172399, 14.844352], [-3.748694, 7.198742, 21.901045], [-2.93729, 5.792887, 21.371342], [-2.937355, 5.792418, 19.640438], [-2.124985, 7.198611, 18.371058], [-2.937063, 5.792783, 17.099249], [-2.938085, 5.793821, 15.370153], [-3.749663, 7.201555, 14.852552], [5.991486, 4.386995, 21.900852], [6.802876, 2.98123, 21.370887], [6.80262, 2.981509, 19.639399], [-2.125228, 4.386951, 18.368233], [6.803254, 2.98194, 17.093585], [6.803995, 2.9827, 15.361538], [5.990782, 4.389879, 14.834418]]}}, "notes_on_the_results": {"warnings": ["One barrier is too near zero for this method to settle the type of alignment."]}, "run_times": ["r²SCAN+rVV10 relaxation of a free sheet in VASP, on 9×9 k-points (4 atoms): 364 s on 16 vCPUs (AMD EPYC).", "r²SCAN and HSE06 bands of a free sheet in VASP, on 18×18 k-points, 2 runs (4 to 7 atoms): 616 to 652 s each on 16 vCPUs (AMD EPYC).", "r²SCAN bands of a free sheet with spin–orbit coupling in VASP, on 36×36 k-points, 2 runs (4 to 7 atoms): 865 to 1,015 s each on 16 vCPUs (AMD EPYC).", "r²SCAN+rVV10 relaxation of a free sheet in VASP, on 11×11 k-points (7 atoms): 274 s on 16 vCPUs (AMD EPYC).", "r²SCAN+rVV10 search for the stack's spacing in VASP, on 3×3 k-points (112 atoms): 4,576 s on 16 vCPUs (AMD EPYC).", "r²SCAN+rVV10 relaxation of the stack in VASP, on 3×3 k-points (112 atoms): 6,491 s on 16 vCPUs (AMD EPYC).", "r²SCAN+rVV10 energy and dipole of the stack in VASP, on 3×3 k-points (112 atoms): 1,913 s on 16 vCPUs (Intel Xeon).", "r²SCAN+rVV10 energy and dipole of the stack's lower sheet in VASP, on 3×3 k-points (28 atoms): 443 s on 16 vCPUs (AMD EPYC).", "r²SCAN+rVV10 energy and dipole of the stack's upper sheet in VASP, on 3×3 k-points (84 atoms): 1,892 s on 16 vCPUs (AMD EPYC)."]}